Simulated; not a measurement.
{"formula": "CsMoO(P2O7)", "space_group": "P2_1/c", "property": "refractive index and optical absorption", "method": {"name": "r²SCAN+U by independent particles, moved to HSE06's gap, without excitons, local fields, phonons or spin–orbit coupling", "program": "dft", "known_error": "We have no test on magnets, and in our tests on 54 other crystals with direct gaps over 1.2 eV, it missed the refractive index measured below the gap by 3% on average."}, "notes": ["In a magnet one shift for all transitions is crude, and those within an ion's own shell, which colour many such crystals, are missing.", "The onsets share the error of HSE06's gap. In our one test on a magnet of a 4d or 5d metal HSE06's gap was about 2 eV wider than the measured one, and in 44 magnetic insulators of 3d metals it missed by 0.7 eV on average.", "The remaining notes are on the crystal's structure and ground state.", "The gap in r²SCAN+U may be too narrow, but a U on Mo or W can also open a gap in a crystal that is really a metal.", "r²SCAN+U can choose the wrong magnetic order, or give one to a crystal that really has none.", "A U can give moments to a compound with one d electron that really has none, as it does the metal SrVO₃, and VO₂, whose ions really pair."], "caution": "Some of these results are doubtful; see the notes after them.", "values": {"refractive_index_at_long_wavelengths": 1.75, "electronic_permittivity": 3.05, "refractive_index_at_589_nm": 1.78, "refractive_index_at_589_nm_by_polarisation": {"along b": 1.75, "at 4° from a": 1.76, "nearly perpendicular to the ab plane": 1.83}, "birefringence_at_long_wavelengths": 0.072, "birefringence_at_589_nm": 0.081, "abbe_number": 29, "onset_of_direct_absorption_at_1_per_μm_eV": 3.26, "onset_above_band_gap_eV": 0.02, "onset_of_direct_absorption_at_10_per_μm_eV": 4.91, "direct_absorption_at_589_nm_per_μm": 0, "efficiency_of_an_ideal_solar_cell_0.5_μm_thick_by_direct_absorption_percent": 1.3}, "structure": {"cell": {"a": 5.16, "b": 11.869, "c": 12.99, "beta": 111.51}, "sites": [["Cs", "4e", 0.2193, 0.1557, 0.4497], ["Mo", "4e", 0.4507, 0.5492, 0.6895], ["P", "4e", 0.0418, 0.6719, 0.8069], ["P", "4e", 0.1388, 0.6006, 0.4165], ["O", "4e", 0.1296, 0.6975, 0.33], ["O", "4e", 0.1483, 0.6046, 0.91], ["O", "4e", 0.161, 0.0684, 0.1014], ["O", "4e", 0.1617, 0.6435, 0.7184], ["O", "4e", 0.279, 0.1783, 0.7486], ["O", "4e", 0.2876, 0.5065, 0.3817], ["O", "4e", 0.2894, 0.6444, 0.5322], ["O", "4e", 0.4453, 0.5278, 0.1944]], "relaxed_in": "r²SCAN+U (U = 2.7 eV on Mo)", "starting_structure": "a measured one from the Crystallography Open Database"}, "ground_state": {"method": "r²SCAN+U", "program": "dft", "energy_above_hull_meV_per_atom": 0, "magnetic_order": "antiferromagnetic"}, "notes_on_the_results": {"notes": ["Every transition is moved up by 0.56 eV, which makes the least direct gap 3.24 eV, as in HSE06. That is also its band gap.", "The transition across r²SCAN+U's least direct gap is weak: its Kane energy 2|p|²/m is 0.02 eV, as a mean over polarisations. Several states lie at each end, and the Kane energy is summed over those at one end. The first transition at that point whose mean Kane energy is 1 eV or more lies 2.26 eV higher.", "Some polarisation reaches 1 per μm at 3.24 eV, but from 3.54 to 3.87 eV none does, and only at 4.45 eV do they all. The first polarisation lies at 9° from a and the last at 6° from c, 54° apart. In between, the strongest absorption falls back to 0.00 per μm, at 3.68 eV.", "Up to 10 eV, the mean ε₂, smoothed by 0.1 eV, has 7 peaks, of which the lowest in energy and the most prominent are 0.28 at 4.0 eV, 1.6 at 5.4 eV, 1.9 at 7.0 eV and 2.0 at 8.7 eV.", "A weaker band lies below the main absorption, and the onset at 1 per μm may be either's.", "HSE06 can hold up moments and open a false gap in a compound of a 4d or 5d metal that is really a metal, as many ruthenates and molybdates are."]}, "run_times": {"this_property": ["HSE06 single point (96 atoms, 4 k-points, spin-polarised): 1.7 min on 32 vCPUs (AMD EPYC).", "r²SCAN+U single point with independent-particle optics (96 atoms, 36 k-points, 668 bands, k·p interpolation between the k-points, spin-polarised): 7.7 min on 16 vCPUs (AMD EPYC).", "r²SCAN+U single point with independent-particle optics (96 atoms, 36 k-points, 1 k-point for the optics, 194 empty bands, spin-polarised): 8.3 min on 16 vCPUs (AMD EPYC).", "Together these used 5.2 vCPU-hours."]}}